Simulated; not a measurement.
{"series": "Exchange of X in AlX3 with H2O, in the gas", "what_changes": "the ligand X", "about": "These values are gathered from the members' own records, and the series may have further members that aren't given here. A pair of members is compared in the methods that have both. The methods disagree on it if two put it in opposite orders, each by more than any stated margin, and it's otherwise too close to tell if one is within that margin. Signs are counted likewise. A percentage is null where the mean size is within the margin. Agreement between methods doesn't show that they're right.", "quantities": [{"quantity": "the reaction's enthalpy at 298 K, in kJ/mol", "methods_and_checks": ["Single points, in Gaussian bases, on PBE0-D3(BJ) structures, with shared vibrational and spin–orbit terms. CCSD(T) is in a triple-zeta basis, with MP2's correction to quadruple zeta. A member may never have been made. The check that follows covers only the members that are marked as within it. On 30 measured exchange enthalpies (nearly all the mean, per ligand, of replacing all of a centre's halides, methyls or hydrides with HF or water), ωB97M-V is off by a mean of 5 kJ/mol (11%), and passes the marks that were set beforehand."], "members": [{"member": "AlCp3 (X = Cp)", "ωB97M-V": -81.0, "PBE0-D3(BJ)": -67.4, "r²SCAN-D4": -76.6, "ωB97M(2)": -76.8, "CCSD(T)": -81.7}, {"member": "AlH3 (X = H)", "ωB97M-V": -128.1, "PBE0-D3(BJ)": -121.1, "r²SCAN-D4": -135.5, "ωB97M(2)": -127.7, "CCSD(T)": -130.4}, {"member": "AlMe3 (X = Me)", "ωB97M-V": -143.8, "PBE0-D3(BJ)": -137.7, "r²SCAN-D4": -148.4, "ωB97M(2)": -145.6, "CCSD(T)": -146.8}, {"member": "AlEt3 (X = Et)", "ωB97M-V": -151.6, "PBE0-D3(BJ)": -145.5, "r²SCAN-D4": -156.5, "ωB97M(2)": -153.3, "CCSD(T)": -154.2}, {"member": "Al(iPr)3 (X = iPr, isopropyl)", "ωB97M-V": -160.4, "PBE0-D3(BJ)": -153.6, "r²SCAN-D4": -166.3, "ωB97M(2)": -162.3, "CCSD(T)": -162.6}, {"member": "Al(iBu)3 (X = iBu, isobutyl)", "ωB97M-V": -143.1, "PBE0-D3(BJ)": -138.0, "r²SCAN-D4": -149.1, "ωB97M(2)": -145.5, "CCSD(T)": -146.2}, {"member": "Al(tBu)3 (X = tBu, tert-butyl)", "ωB97M-V": -170.6, "PBE0-D3(BJ)": -165.1, "r²SCAN-D4": -178.8, "ωB97M(2)": -172.7, "CCSD(T)": -172.0}, {"member": "AlF3 (X = F)", "ωB97M-V": 37.8, "PBE0-D3(BJ)": 36.8, "r²SCAN-D4": 39.1, "ωB97M(2)": 38.1, "CCSD(T)": 40.0}, {"member": "AlCl3 (X = Cl)", "ωB97M-V": 15.1, "PBE0-D3(BJ)": 20.0, "r²SCAN-D4": 14.9, "ωB97M(2)": 14.5, "CCSD(T)": 14.1}, {"member": "AlBr3 (X = Br)", "ωB97M-V": 14.7, "PBE0-D3(BJ)": 22.7, "r²SCAN-D4": 14.5, "ωB97M(2)": 17.1, "CCSD(T)": 14.7}, {"member": "AlI3 (X = I)", "ωB97M-V": 5.7, "PBE0-D3(BJ)": 18.3, "r²SCAN-D4": 5.9, "ωB97M(2)": 9.9, "CCSD(T)": 7.5}, {"member": "Al(NMe2)3 (X = NMe2, dimethylamido)", "ωB97M-V": -48.1, "PBE0-D3(BJ)": -45.4, "r²SCAN-D4": -49.9, "ωB97M(2)": -48.2, "CCSD(T)": -47.9}, {"member": "Al(NEtMe)3 (X = NEtMe, ethylmethylamido)", "ωB97M-V": -53.6, "PBE0-D3(BJ)": -50.9, "r²SCAN-D4": -56.4, "ωB97M(2)": -53.8, "CCSD(T)": -53.2}, {"member": "Al(NEt2)3 (X = NEt2, diethylamido)", "ωB97M-V": -50.2, "PBE0-D3(BJ)": -48.7, "r²SCAN-D4": -54.4, "ωB97M(2)": -53.4, "CCSD(T)": -54.3}, {"member": "Al(OMe)3 (X = OMe, methoxo)", "ωB97M-V": -2.6, "PBE0-D3(BJ)": -2.3, "r²SCAN-D4": -2.8, "ωB97M(2)": -2.6, "CCSD(T)": -1.8}, {"member": "Al(OEt)3 (X = OEt, ethoxo)", "ωB97M-V": -0.7, "PBE0-D3(BJ)": -0.3, "r²SCAN-D4": -1.1, "ωB97M(2)": -1.0, "CCSD(T)": 0.0}, {"member": "Al(OiPr)3 (X = OiPr, isopropoxo)", "ωB97M-V": 2.3, "PBE0-D3(BJ)": 2.1, "r²SCAN-D4": 1.2, "ωB97M(2)": 1.6, "CCSD(T)": 2.4}, {"member": "Al(OtBu)3 (X = OtBu, tert-butoxo)", "ωB97M-V": 4.8, "PBE0-D3(BJ)": 4.2, "r²SCAN-D4": 3.1, "ωB97M(2)": 4.0, "CCSD(T)": 4.7}, {"member": "Al(acac)3 (X = acac, acetylacetonato)", "ωB97M-V": 83.9, "PBE0-D3(BJ)": 75.7, "r²SCAN-D4": 81.0, "ωB97M(2)": 82.2}, {"member": "Al(hfac)3 (X = hfac, hexafluoroacetylacetonato)", "ωB97M-V": 109.0, "PBE0-D3(BJ)": 101.7, "r²SCAN-D4": 108.3, "ωB97M(2)": 107.0}, {"member": "Al(Me-amd)3 (X = Me-amd, N,N'-dimethylacetamidinato)", "ωB97M-V": 4.6, "PBE0-D3(BJ)": 9.1, "r²SCAN-D4": 5.0, "ωB97M(2)": 3.8}, {"member": "Al(iPr-amd)3 (X = iPr-amd, N,N'-diisopropylacetamidinato)", "ωB97M-V": 4.4, "PBE0-D3(BJ)": -3.5, "r²SCAN-D4": -10.2, "ωB97M(2)": -2.3}, {"member": "Al(dmap)3 (X = dmap, 1-dimethylamino-2-propoxo)", "ωB97M-V": -1.3, "PBE0-D3(BJ)": -3.8, "r²SCAN-D4": -6.5, "ωB97M(2)": -5.3}], "agreement": {"margin": 4.0, "all methods": {"on_each_member's_sign": {"agree": 16, "disagree": 1, "too_close_to_tell": 6}, "on_each_pair's_order": {"agree": 229, "disagree": 2, "too_close_to_tell": 22}}, "PBE0-D3(BJ) against ωB97M-V": {"on_each_member's_sign": {"agree": 18, "disagree": 0, "too_close_to_tell": 5}, "on_each_pair's_order": {"agree": 230, "disagree": 0, "too_close_to_tell": 23}, "mean_difference": 2.61, "mean_absolute_difference_as_percent_of_the_mean_size": 8.1, "mean_absolute_difference_in_changes_between_members_as_percent_of_their_mean_size": 7.3}, "r²SCAN-D4 against ωB97M-V": {"on_each_member's_sign": {"agree": 17, "disagree": 1, "too_close_to_tell": 5}, "on_each_pair's_order": {"agree": 230, "disagree": 2, "too_close_to_tell": 21}, "mean_difference": -2.9, "mean_absolute_difference_as_percent_of_the_mean_size": 5.6, "mean_absolute_difference_in_changes_between_members_as_percent_of_their_mean_size": 4.8}, "ωB97M(2) against ωB97M-V": {"on_each_member's_sign": {"agree": 16, "disagree": 0, "too_close_to_tell": 7}, "on_each_pair's_order": {"agree": 231, "disagree": 0, "too_close_to_tell": 22}, "mean_difference": -0.848, "mean_absolute_difference_as_percent_of_the_mean_size": 3.0, "mean_absolute_difference_in_changes_between_members_as_percent_of_their_mean_size": 2.9}, "CCSD(T) against ωB97M-V": {"on_each_member's_sign": {"agree": 15, "disagree": 0, "too_close_to_tell": 3}, "on_each_pair's_order": {"agree": 144, "disagree": 0, "too_close_to_tell": 9}, "mean_difference": -0.794, "mean_absolute_difference_as_percent_of_the_mean_size": 2.2, "mean_absolute_difference_in_changes_between_members_as_percent_of_their_mean_size": 2.5}}}, {"quantity": "the saddle point's enthalpy over the separate reactants at 298 K, in kJ/mol", "methods_and_checks": ["Single points, in Gaussian bases, on PBE0-D3(BJ) structures, with shared vibrational and spin–orbit terms. CCSD(T) is in a triple-zeta basis, with MP2's correction to quadruple zeta. A member may never have been made. The check that follows covers only the members that are marked as within it. A check on 9 measured activation energies (of β-hydride elimination from alkyls of B, Al and Ga, and of the decay of SiH4, Si2H6 and GeH4) missed its marks, as only 5 gave a saddle in PBE0. With ωB97M-V added for such saddles, 9 of the same cases give one, and ωB97M-V is off by a mean of 10 kJ/mol (6.3%), and most on Si2H6, whose saddle lies under its products. Its changes between like molecules are 83% off, and too few are clear for a verdict. Any complex of the two reactants isn't calculated here. Where a Lewis acid meets a base such as NH3 or H2O, the barrier from their complex can be higher by 100 kJ/mol or more."], "members": [{"member": "AlCp3 (X = Cp)", "note": "The saddle lies below the separate reactants, which first bind to each other.", "ωB97M-V": -32.8, "PBE0-D3(BJ)": -34.6, "r²SCAN-D4": -46.6, "ωB97M(2)": -29.0, "CCSD(T)": -31.0}, {"member": "AlH3 (X = H)", "note": "The saddle lies below the separate reactants, which first bind to each other.", "ωB97M-V": -22.5, "PBE0-D3(BJ)": -32.6, "r²SCAN-D4": -45.4, "ωB97M(2)": -19.0, "CCSD(T)": -19.3}, {"member": "AlMe3 (X = Me)", "note": "The saddle lies below the separate reactants, which first bind to each other.", "ωB97M-V": -12.0, "PBE0-D3(BJ)": -21.2, "r²SCAN-D4": -31.8, "ωB97M(2)": -8.0, "CCSD(T)": -8.8}, {"member": "AlEt3 (X = Et)", "note": "The saddle lies below the separate reactants, which first bind to each other.", "ωB97M-V": -16.0, "PBE0-D3(BJ)": -24.5, "r²SCAN-D4": -34.8, "ωB97M(2)": -11.7, "CCSD(T)": -12.8}, {"member": "Al(iPr)3 (X = iPr, isopropyl)", "note": "The saddle lies below the separate reactants, which first bind to each other.", "ωB97M-V": -21.6, "PBE0-D3(BJ)": -29.4, "r²SCAN-D4": -40.3, "ωB97M(2)": -17.5, "CCSD(T)": -18.6}, {"member": "Al(iBu)3 (X = iBu, isobutyl)", "note": "The saddle lies below the separate reactants, which first bind to each other.", "ωB97M-V": -9.7, "PBE0-D3(BJ)": -18.7, "r²SCAN-D4": -28.8, "ωB97M(2)": -6.2, "CCSD(T)": -7.5}, {"member": "Al(tBu)3 (X = tBu, tert-butyl)", "note": "The saddle lies below the separate reactants, which first bind to each other.", "ωB97M-V": -20.4, "PBE0-D3(BJ)": -26.1, "r²SCAN-D4": -38.1, "ωB97M(2)": -15.1, "CCSD(T)": -15.7}, {"member": "AlF3 (X = F)", "note": "In enthalpy the saddle lies below the separate products, so parting those takes more than this barrier.", "ωB97M-V": 12.4, "PBE0-D3(BJ)": 9.1, "r²SCAN-D4": 10.4, "ωB97M(2)": 13.4, "CCSD(T)": 15.8}, {"member": "AlCl3 (X = Cl)", "note": "PBE0-D3(BJ) gave no saddle here that could be followed down to both sides, so for this barrier the structures and vibrations of the saddle and the reactants are ωB97M-V's. The saddle lies below the separate reactants, which first bind to each other. In enthalpy the saddle lies below the separate products, so parting those takes more than this barrier.", "ωB97M-V": -19.0, "PBE0-D3(BJ)": -23.1, "r²SCAN-D4": -30.2, "ωB97M(2)": -16.2, "CCSD(T)": -15.5}, {"member": "AlBr3 (X = Br)", "note": "The saddle lies below the separate reactants, which first bind to each other. In enthalpy the saddle lies below the separate products, so parting those takes more than this barrier.", "ωB97M-V": -13.5, "PBE0-D3(BJ)": -10.5, "r²SCAN-D4": -17.1, "ωB97M(2)": -8.7, "CCSD(T)": -11.5}, {"member": "AlI3 (X = I)", "note": "The saddle lies below the separate reactants, which first bind to each other. In enthalpy the saddle lies below the separate products, so parting those takes more than this barrier.", "ωB97M-V": -7.4, "PBE0-D3(BJ)": -6.4, "r²SCAN-D4": -15.2, "ωB97M(2)": -1.6, "CCSD(T)": -4.3}, {"member": "Al(NMe2)3 (X = NMe2, dimethylamido)", "note": "The saddle lies below the separate reactants, which first bind to each other. In enthalpy the saddle lies below the separate products, so parting those takes more than this barrier.", "ωB97M-V": -48.6, "PBE0-D3(BJ)": -55.5, "r²SCAN-D4": -59.4, "ωB97M(2)": -45.5, "CCSD(T)": -45.9}, {"member": "Al(NEtMe)3 (X = NEtMe, ethylmethylamido)", "note": "The saddle lies below the separate reactants, which first bind to each other. In enthalpy the saddle lies below the separate products, so parting those takes more than this barrier.", "ωB97M-V": -57.4, "PBE0-D3(BJ)": -61.4, "r²SCAN-D4": -66.1, "ωB97M(2)": -51.7, "CCSD(T)": -50.7}, {"member": "Al(NEt2)3 (X = NEt2, diethylamido)", "note": "The saddle lies below the separate reactants, which first bind to each other. In enthalpy the saddle lies below the separate products, so parting those takes more than this barrier.", "ωB97M-V": -58.2, "PBE0-D3(BJ)": -63.6, "r²SCAN-D4": -68.1, "ωB97M(2)": -54.8, "CCSD(T)": -56.0}, {"member": "Al(OMe)3 (X = OMe, methoxo)", "note": "The saddle lies below the separate reactants, which first bind to each other. In enthalpy the saddle lies below the separate products, so parting those takes more than this barrier.", "ωB97M-V": -58.3, "PBE0-D3(BJ)": -65.6, "r²SCAN-D4": -71.4, "ωB97M(2)": -55.2, "CCSD(T)": -56.0}, {"member": "Al(OEt)3 (X = OEt, ethoxo)", "note": "The saddle lies below the separate reactants, which first bind to each other. In enthalpy the saddle lies below the separate products, so parting those takes more than this barrier.", "ωB97M-V": -64.4, "PBE0-D3(BJ)": -71.2, "r²SCAN-D4": -77.0, "ωB97M(2)": -60.6, "CCSD(T)": -61.9}, {"member": "Al(OiPr)3 (X = OiPr, isopropoxo)", "note": "The saddle lies below the separate reactants, which first bind to each other. In enthalpy the saddle lies below the separate products, so parting those takes more than this barrier.", "ωB97M-V": -60.4, "PBE0-D3(BJ)": -67.1, "r²SCAN-D4": -72.2, "ωB97M(2)": -56.1, "CCSD(T)": -57.8}, {"member": "Al(OtBu)3 (X = OtBu, tert-butoxo)", "note": "The saddle lies below the separate reactants, which first bind to each other. In enthalpy the saddle lies below the separate products, so parting those takes more than this barrier.", "ωB97M-V": -62.5, "PBE0-D3(BJ)": -69.1, "r²SCAN-D4": -74.3, "ωB97M(2)": -57.8, "CCSD(T)": -59.5}, {"member": "Al(acac)3 (X = acac, acetylacetonato)", "note": "PBE0-D3(BJ) gave no saddle here that could be followed down to both sides, so for this barrier the structures and vibrations of the saddle and the reactants are ωB97M-V's.", "ωB97M-V": 84.5, "PBE0-D3(BJ)": 81.1, "r²SCAN-D4": 79.9, "ωB97M(2)": 87.8}, {"member": "Al(hfac)3 (X = hfac, hexafluoroacetylacetonato)", "note": "In enthalpy the saddle lies below the separate products, so parting those takes more than this barrier.", "ωB97M-V": 88.6, "PBE0-D3(BJ)": 88.4, "r²SCAN-D4": 87.0, "ωB97M(2)": 91.3}, {"member": "Al(Me-amd)3 (X = Me-amd, N,N'-dimethylacetamidinato)", "note": "The saddle lies below the separate reactants, which first bind to each other. In enthalpy the saddle lies below the separate products, so parting those takes more than this barrier.", "ωB97M-V": -23.8, "PBE0-D3(BJ)": -31.7, "r²SCAN-D4": -38.8, "ωB97M(2)": -25.2}, {"member": "Al(iPr-amd)3 (X = iPr-amd, N,N'-diisopropylacetamidinato)", "ωB97M-V": 48.9, "PBE0-D3(BJ)": 46.2, "r²SCAN-D4": 42.5, "ωB97M(2)": 49.4}, {"member": "Al(dmap)3 (X = dmap, 1-dimethylamino-2-propoxo)", "ωB97M-V": 22.4, "PBE0-D3(BJ)": 20.3, "r²SCAN-D4": 11.7, "ωB97M(2)": 25.9}], "agreement": {"margin": 4.0, "all methods": {"on_each_member's_sign": {"agree": 22, "disagree": 0, "too_close_to_tell": 1}, "on_each_pair's_order": {"agree": 216, "disagree": 2, "too_close_to_tell": 35}}, "PBE0-D3(BJ) against ωB97M-V": {"on_each_member's_sign": {"agree": 23, "disagree": 0}, "on_each_pair's_order": {"agree": 223, "disagree": 0, "too_close_to_tell": 30}, "mean_difference": -5.02, "mean_absolute_difference_as_percent_of_the_mean_size": 14.3, "mean_absolute_difference_in_changes_between_members_as_percent_of_their_mean_size": 8.5}, "r²SCAN-D4 against ωB97M-V": {"on_each_member's_sign": {"agree": 23, "disagree": 0}, "on_each_pair's_order": {"agree": 220, "disagree": 0, "too_close_to_tell": 33}, "mean_difference": -11.8, "mean_absolute_difference_as_percent_of_the_mean_size": 31.5, "mean_absolute_difference_in_changes_between_members_as_percent_of_their_mean_size": 14.7}, "ωB97M(2) against ωB97M-V": {"on_each_member's_sign": {"agree": 22, "disagree": 0, "too_close_to_tell": 1}, "on_each_pair's_order": {"agree": 223, "disagree": 0, "too_close_to_tell": 30}, "mean_difference": 3.46, "mean_absolute_difference_as_percent_of_the_mean_size": 9.5, "mean_absolute_difference_in_changes_between_members_as_percent_of_their_mean_size": 3.7}, "CCSD(T) against ωB97M-V": {"on_each_member's_sign": {"agree": 18, "disagree": 0}, "on_each_pair's_order": {"agree": 127, "disagree": 0, "too_close_to_tell": 26}, "mean_difference": 3.07, "mean_absolute_difference_as_percent_of_the_mean_size": 9.3, "mean_absolute_difference_in_changes_between_members_as_percent_of_their_mean_size": 4.1}}}]}